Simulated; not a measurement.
{"formula": "UO2(H2PO2)2·H2O", "space_group": "P2_1/c", "property": "orbital make-up of the electronic states", "method": {"name": "r²SCAN+rVV10, with Löwdin's projections of the states", "program": "our DFT code", "known_error": "In our tests on 61 crystals, our DFT code and VASP agreed within 0.05 eV on a centre and 1 point on a share nine times in ten, but another choice of orbitals often changes a share by 10 to 60% of itself, and typically moves a centre by 0.1 eV, or by 0.3 for an early metal's d and 0.7 for a metal's p."}, "notes": ["Our DFT code projects the states on free atoms' orbitals, made orthogonal by Löwdin's method, and our own script averages over energy, so counts and shares are approximate.", "A shell's centre is the mean energy of the middle 80% of its filled states, over all its element's atoms, and its marks are the means around their 10% and 90% points. Its count includes its share of the bonds, so a formally empty shell has one too.", "What a shell has below the lowest energy that is counted, as in the 2s bands of N, O and F, is left out, so its count can be short.", "Energies are from the valence-band top, and states are counted down to −12 eV. A shell may have gaps between its marks, so its centre is a mean and needn't be a level. Weight in a distant band can pull a mark far out, and the centre too.", "In reality the 5f states of U are much changed by spin–orbit coupling and by correlation, which are left out, so their figures are only a rough guide.", "The shares of the highest filled and the lowest empty state are means over any states that are degenerate with them. Those within 0.3 eV can differ, since a flatter band nearby can outweigh that state.", "The rest of the states lies in shells that aren't named, such as most elements' outer s, or in no orbital, as between the atoms. Most metals' empty p shells aren't projected on, so their neighbours' counts and shares take in part of that weight.", "The d shell of U is wide enough to take in part of the neighbours' states, so its weight in the filled states can be too high.", "The remaining notes are on the crystal's structure and ground state.", "Where empty 5f levels set the gap, that in r²SCAN+rVV10 can be far narrower than a hybrid functional's, and we haven't tested it against measurement.", "With spin–orbit coupling a gap in r²SCAN+rVV10 is usually too narrow, so it needn't be nearer the real one than the gap without."], "caution": "The crystal's structure or ground state is in some doubt; see the notes after the results.", "values": {"filled_shells": {"U 6d": {"electrons_per_atom": 1.7, "centre_eV": -3.24, "lower_mark_eV": -5.5, "upper_mark_eV": -1.8}, "U 5f": {"electrons_per_atom": 2.6, "centre_eV": -1.45, "lower_mark_eV": -3.7, "upper_mark_eV": -0.2}, "H 1s": {"electrons_per_atom": 0.8, "centre_eV": -4.3, "lower_mark_eV": -8.6, "upper_mark_eV": -0.4}, "P 3p": {"electrons_per_atom": 1.9, "centre_eV": -4.79, "lower_mark_eV": -7.1, "upper_mark_eV": -2.8}, "O 2p": {"electrons_per_atom": 4.8, "centre_eV": -2.36, "lower_mark_eV": -5.7, "upper_mark_eV": -0.6}}, "shares_within_0.3_eV_of_the_valence_band_top_percent": {"O 2p": 58, "U 5f": 21, "H 1s": 11, "P 3p": 1, "the rest": 8}, "shares_within_0.3_eV_of_the_conduction_band_bottom_percent": {"U 5f": 94, "O 2p": 3, "U 6d": 1, "the rest": 1}, "shares_of_the_highest_filled_state_percent": {"O 2p": 65, "H 1s": 26, "P 3p": 3, "U 5f": 2, "the rest": 4}, "shares_of_the_lowest_empty_state_percent": {"U 5f": 97, "O 2p": 2}}, "structure": {"cell": {"a": 7.597, "b": 9.193, "c": 12.92, "beta": 123.81}, "sites": [["U", "4e", 0.2234, 0.2269, 0.4344], ["H", "4e", 0.1368, -0.0053, 0.2344], ["H", "4e", 0.1966, 0.7341, 0.909], ["H", "4e", 0.1753, 0.1438, 0.1881], ["H", "4e", 0.2675, 0.6431, 0.0881], ["H", "4e", 0.2942, 0.5885, 0.31], ["H", "4e", 0.4826, 0.01, 0.7419], ["P", "4e", 0.1091, 0.6507, 0.96], ["P", "4e", 0.4626, 0.0072, 0.8436], ["O", "4e", 0.0195, 0.6869, 0.6842], ["O", "4e", 0.0587, 0.0015, 0.4044], ["O", "4e", 0.0826, 0.2321, 0.5603], ["O", "4e", 0.2042, 0.0899, 0.2615], ["O", "4e", 0.3345, 0.0539, 0.0436], ["O", "4e", 0.4076, 0.1596, 0.8613], ["O", "4e", 0.4631, 0.1446, 0.5554]], "relaxed_in": "r²SCAN+rVV10", "starting_structure": "a calculated one from the Materials Project"}, "ground_state": {"method": "r²SCAN+rVV10", "program": "our DFT code", "energy_above_hull_meV_per_atom": 123, "magnetic_order": "none"}, "notes_on_the_results": {"notes": ["The remaining notes are on the crystal's structure and ground state.", "The ground state's band edges weren't searched for again with spin–orbit coupling, so its gap with that may be too wide."]}, "run_times": {"this_property": ["Our DFT code, r²SCAN+rVV10 single point with density of states (64 atoms, 36 k-points, 288-point k-mesh for the density of states): 2.5 min on 16 vCPUs (AMD EPYC)."]}}